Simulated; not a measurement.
{"material": "SrHfO₃/BaSnO₃ on SrHfO₃(001)", "family": "junctions of perovskite oxides", "design": {"substrate": "SrHfO3", "face": "001", "first": "SrHfO3", "second": "BaSnO3"}, "junction": "SrHfO₃/BaSnO₃ on SrHfO₃(001)", "structure": "perovskite", "substrate": "SrHfO₃", "face": "(001)", "method": {"program": "dft", "version": "0.2.0 for most permittivities and relaxations of superlattices", "settings": "PAW at 520 eV. Each layer is relaxed in r²SCAN as a strained bulk crystal. Its band edges are those of a dielectric-dependent hybrid, which is PBE0 with its share of exact exchange set once to the inverse of the layer's electronic permittivity in r²SCAN. r²SCAN adds the shifts from a finer k-mesh and from spin–orbit coupling. The potentials at the atoms of an r²SCAN superlattice line up the two layers, whose middles are held while the interfaces relax, and the barriers are the mean of its two interfaces'."}, "check_against_measurements": {"summary": "The barrier for holes was compared with five measured junctions (Schafranek et al., 2011; Treske et al., 2015; Baniecki et al., 2017; Kim et al., 2019; Hoffmann et al., 2026), which are too few for a verdict. Two of the five are photoemission values that their authors think 0.3 and 0.4 eV too small, and two more junctions were left out since laboratories disagree. Its mean error was 0.58 eV in a value, more than the measured values' mean size of 0.34 eV, and 0.43 eV in a change between two junctions, which beats predicting no change (0.73 eV) only through one of the five. Two barriers calculated as 1.1 eV were measured as 0.16 and 0.30 eV, and one calculated as −0.54 eV as 0.15 eV. HSE06, which hadn't been chosen beforehand, did better on the same five, with 0.37 eV in a value and 0.16 eV in a change. The barrier for electrons did worse than predicting no change, with a mean error of 1.2 eV on six junctions, whose values were derived from valence offsets and gaps, or from tunnelling fits that their authors call underestimates (Kim et al., 2017 and 2019; Cho et al., 2021). Alloys and the gaps are unchecked.", "properties": {"barrier for holes": {"bar": "missed, with too few cases, an error in a change of 0.43 eV, against a bar of 0.35 and 0.73 for predicting no change, and an error in a value of 0.58 eV, against a bar of 0.17", "least_change_taken_as_resolved": "0.75 eV"}}, "failed": {"barrier for electrons": "an error in a change of 0.83 eV, against a bar of 0.13 and 0.27 for predicting no change"}}, "warnings": "An alloy is one small ordered cell, the interfaces are undoped, and the atoms don't vibrate. Whether a layer could be grown, or would relax its strain, separate or take another structure, is untested. Each bulk layer keeps a centre of inversion, so a ferroelectric is calculated unpolarised. The superlattice's free planes can polarise. In five junctions with a titanate, barring their moves in the plane changed the r²SCAN line-up by up to 0.05 eV. Relaxed in the DFT code's r²SCAN, eleven alloys' lattice constants lay from 0.1% below to 0.8% above the interpolated ones, so an alloy's strains can be out by that much. Two B cations in equal amounts are in rock-salt order, whose gap may be far from a random alloy's. The layers share an AO plane at one interface and a BO₂ plane at the other, and the barriers are the mean of the two. Those planes leave no charge even where the cations' valences differ, so any electron gas is left out.", "definitions": "The barrier for electrons is the second layer's conduction edge less the first's, and that for holes is the first's valence edge less the second's. Of the four methods, the last is the result, and the only one that the check against measurements speaks of. The substrate only sets the lattice in the plane. Strain is positive under tension, against a lattice that in an alloy is interpolated linearly between calculated ones.", "barriers_from_the_first_layer_into_the_second_eV": {"r²SCAN": {"electrons": -3.028, "holes": 0.011}, "HSE06": {"electrons": -3.233, "holes": 0.097}, "dielectric-dependent hybrid": {"electrons": -3.313, "holes": 0.025}, "that hybrid with spin–orbit coupling": {"electrons": -3.248, "holes": 0.07}}, "calculated_alignment": "between straddling and staggered, as one barrier is under 0.1 eV", "layers": [{"material": "SrHfO₃", "is_an_ordered_model_of_an_alloy": false, "strains_along_the_cell_vectors_in_the_plane_percent": [0.0, 0.0], "principal_strains_in_the_plane_percent": [0.0, 0.0], "strain_along_the_growth_percent": -0.1, "mean_bonds_A": {"Hf–O": 2.082}, "mean_B_O_B_angles_degrees": {"in the plane": 158.0, "across the plane": 157.3}, "electronic_permittivity_r2scan": 4.08, "share_of_exact_exchange": 0.245, "orbitals_of_the_edges_r2scan": {"valence": {"O 2p": 0.979, "Hf 5p": 0.009, "Hf 4f": 0.009}, "conduction": {"O 2p": 0.023, "Hf 5d": 0.977}}, "gap_eV": {"r²SCAN": 4.762, "HSE06": 5.842, "dielectric-dependent hybrid": 6.542, "that hybrid with spin–orbit coupling": 6.437}, "structure_before_relaxing_A": {"symbols": ["O", "O", "O", "O", "O", "O", "O", "O", "O", "O", "O", "O", "Hf", "Hf", "Hf", "Hf", "Sr", "Sr", "Sr", "Sr"], "cell": [[5.78, 0.0, 0.0], [0.0, 5.78, 0.0], [0.0, 0.0, 8.174]], "positions": [[1.3005, 1.5895, -0.204354], [4.1905, 1.3005, 0.204354], [1.5895, 4.4795, -0.204354], [4.4795, 4.1905, 0.204354], [0.288995, 0.0, 2.0435], [2.601005, 2.89, 2.0435], [1.3005, 1.5895, 4.291354], [4.1905, 1.3005, 3.882646], [1.5895, 4.4795, 4.291354], [4.4795, 4.1905, 3.882646], [-0.288995, 0.0, 6.1305], [3.178995, 2.89, 6.1305], [0.0, 0.0, 0.0], [2.89, 2.89, 0.0], [0.0, 0.0, 4.087], [2.89, 2.89, 4.087], [2.89, 0.0, 2.0435], [0.0, 2.89, 2.0435], [2.89, 0.0, 6.1305], [0.0, 2.89, 6.1305]]}, "structure_after_relaxing_A": {"symbols": ["O", "O", "O", "O", "O", "O", "O", "O", "O", "O", "O", "O", "Hf", "Hf", "Hf", "Hf", "Sr", "Sr", "Sr", "Sr"], "cell": [[5.78, 0.0, 0.0], [0.0, 5.78, 0.0], [0.0, 0.0, 8.165971]], "positions": [[1.258834, 1.631939, 7.868337], [4.148834, 1.258061, 0.297634], [1.631166, 4.521939, 7.868337], [4.521166, 4.148061, 0.297634], [0.401186, 0.085236, 2.041493], [2.488814, 2.975236, 2.041493], [1.258834, 1.631939, 4.380619], [4.148834, 1.258061, 3.785352], [1.631166, 4.521939, 4.380619], [4.521166, 4.148061, 3.785352], [5.378814, -0.085236, 6.124478], [3.291186, 2.804764, 6.124478], [0.0, -0.0, 0.0], [2.89, 2.89, 0.0], [0.0, -0.0, 4.082985], [2.89, 2.89, 4.082985], [2.920669, -0.14694, 2.041493], [-0.030669, 2.74306, 2.041493], [2.859331, 0.14694, 6.124478], [0.030669, 3.03694, 6.124478]]}}, {"material": "BaSnO₃", "is_an_ordered_model_of_an_alloy": false, "strains_along_the_cell_vectors_in_the_plane_percent": [-1.06, -1.06], "principal_strains_in_the_plane_percent": [-1.06, -1.06], "strain_along_the_growth_percent": 0.69, "mean_bonds_A": {"Sn–O": 2.056}, "mean_B_O_B_angles_degrees": {"in the plane": 179.9, "across the plane": 179.9}, "electronic_permittivity_r2scan": 4.29, "share_of_exact_exchange": 0.233, "orbitals_of_the_edges_r2scan": {"valence": {"O 2p": 1.0}, "conduction": {"O 2s": 0.267, "Sn 5s": 0.682, "Ba 5s": 0.007, "Ba 6s": 0.044}}, "gap_eV": {"r²SCAN": 1.745, "HSE06": 2.706, "dielectric-dependent hybrid": 3.254, "that hybrid with spin–orbit coupling": 3.259}, "structure_before_relaxing_A": {"symbols": ["O", "O", "O", "O", "O", "O", "O", "O", "O", "O", "O", "O", "Sn", "Sn", "Sn", "Sn", "Ba", "Ba", "Ba", "Ba"], "cell": [[5.78, 0.0, 0.0], [0.0, 5.78, 0.0], [0.0, 0.0, 8.315061]], "positions": [[1.3005, 1.5895, -0.207872], [4.1905, 1.3005, 0.207872], [1.5895, 4.4795, -0.207872], [4.4795, 4.1905, 0.207872], [0.289006, 0.0, 2.078765], [2.600994, 2.89, 2.078765], [1.3005, 1.5895, 4.365403], [4.1905, 1.3005, 3.949658], [1.5895, 4.4795, 4.365403], [4.4795, 4.1905, 3.949658], [-0.289006, 0.0, 6.236295], [3.179006, 2.89, 6.236295], [0.0, 0.0, 0.0], [2.89, 2.89, 0.0], [0.0, 0.0, 4.15753], [2.89, 2.89, 4.15753], [2.89, 0.0, 2.078765], [0.0, 2.89, 2.078765], [2.89, 0.0, 6.236295], [0.0, 2.89, 6.236295]]}, "structure_after_relaxing_A": {"symbols": ["O", "O", "O", "O", "O", "O", "O", "O", "O", "O", "O", "O", "Sn", "Sn", "Sn", "Sn", "Ba", "Ba", "Ba", "Ba"], "cell": [[5.78, 0.0, 0.0], [0.0, 5.78, 0.0], [0.0, 0.0, 8.319366]], "positions": [[1.445065, 1.444938, 8.318442], [4.335065, 1.445062, 0.000925], [1.444935, 4.334938, 8.318442], [4.334935, 4.335062, 0.000925], [0.001171, -1.9e-05, 2.079842], [2.888829, 2.889981, 2.079842], [1.445065, 1.444938, 4.160608], [4.335065, 1.445062, 4.158759], [1.444935, 4.334938, 4.160608], [4.334935, 4.335062, 4.158759], [5.778829, 1.9e-05, 6.239525], [2.891171, 2.890019, 6.239525], [0.0, -0.0, 0.0], [2.89, 2.89, 0.0], [0.0, -0.0, 4.159683], [2.89, 2.89, 4.159683], [2.890042, -4.4e-05, 2.079842], [-4.2e-05, 2.889956, 2.079842], [2.889958, 4.4e-05, 6.239525], [4.2e-05, 2.890044, 6.239525]]}}], "superlattice": {"thicknesses_A": {"BaSnO₃": 22.9, "SrHfO₃": 26.5}, "atoms_held": [1, 3, 6, 8, 11, 14, 17, 20, 23, 26, 29, 31, 34, 36, 39, 42, 45, 48, 51, 53, 56, 59, 63, 66, 70, 73, 76, 79, 82, 85, 89, 92, 95, 98, 102, 105, 108, 111, 115, 118], "structure_before_relaxing_A": {"symbols": ["O", "O", "O", "O", "O", "O", "O", "O", "O", "O", "O", "O", "O", "O", "O", "O", "O", "O", "O", "O", "O", "O", "O", "O", "O", "O", "O", "O", "O", "O", "O", "O", "O", "Sn", "Sn", "Sn", "Sn", "Sn", "Sn", "Sn", "Sn", "Sn", "Sn", "Sn", "Ba", "Ba", "Ba", "Ba", "Ba", "Ba", "Ba", "Ba", "Ba", "Ba", "Ba", "O", "O", "O", "O", "O", "O", "O", "O", "O", "O", "O", "O", "O", "O", "O", "O", "O", "O", "O", "O", "O", "O", "O", "O", "O", "O", "O", "O", "O", "O", "O", "O", "O", "O", "O", "O", "O", "O", "O", "Hf", "Hf", "Hf", "Hf", "Hf", "Hf", "Hf", "Hf", "Hf", "Hf", "Hf", "Hf", "Hf", "Sr", "Sr", "Sr", "Sr", "Sr", "Sr", "Sr", "Sr", "Sr", "Sr", "Sr", "Sr", "Sr"], "cell": [[5.78, 0.0, 0.0], [0.0, 5.78, 0.0], [0.0, 0.0, 49.417662]], "positions": [[1.445065, 1.444938, 49.416738], [1.445065, 1.444938, 8.318442], [1.445065, 1.444938, 16.637808], [4.335065, 1.445062, 8.320291], [4.335065, 1.445062, 16.639657], [1.444935, 4.334938, 49.416738], [1.444935, 4.334938, 8.318442], [1.444935, 4.334938, 16.637808], [4.334935, 4.335062, 8.320291], [4.334935, 4.335062, 16.639657], [0.001171, 5.779981, 2.079842], [0.001171, 5.779981, 10.399208], [0.001171, 5.779981, 18.718574], [2.888829, 2.889981, 2.079842], [2.888829, 2.889981, 10.399208], [2.888829, 2.889981, 18.718574], [1.445065, 1.444938, 4.160608], [1.445065, 1.444938, 12.479974], [1.445065, 1.444938, 20.79934], [4.335065, 1.445062, 4.158759], [4.335065, 1.445062, 12.478125], [4.335065, 1.445062, 20.797491], [1.444935, 4.334938, 4.160608], [1.444935, 4.334938, 12.479974], [1.444935, 4.334938, 20.79934], [4.334935, 4.335062, 4.158759], [4.334935, 4.335062, 12.478125], [4.334935, 4.335062, 20.797491], [5.778829, 1.9e-05, 6.239525], [5.778829, 1.9e-05, 14.558891], [2.891171, 2.890019, 6.239525], [2.891171, 2.890019, 14.558891], [2.891171, 2.890019, 22.878257], [0.0, 0.0, -0.0], [0.0, 0.0, 8.319366], [0.0, 0.0, 16.638732], [2.89, 2.89, 8.319366], [2.89, 2.89, 16.638732], [0.0, 0.0, 4.159683], [0.0, 0.0, 12.479049], [0.0, 0.0, 20.798415], [2.89, 2.89, 4.159683], [2.89, 2.89, 12.479049], [2.89, 2.89, 20.798415], [2.890042, 5.779956, 2.079842], [2.890042, 5.779956, 10.399208], [2.890042, 5.779956, 18.718574], [5.779958, 2.889956, 2.079842], [5.779958, 2.889956, 10.399208], [5.779958, 2.889956, 18.718574], [2.889958, 4.4e-05, 6.239525], [2.889958, 4.4e-05, 14.558891], [4.2e-05, 2.890044, 6.239525], [4.2e-05, 2.890044, 14.558891], [4.2e-05, 2.890044, 22.878257], [1.258834, 1.631939, 24.622115], [1.258834, 1.631939, 32.788086], [1.258834, 1.631939, 40.954057], [4.148834, 1.258061, 25.217383], [4.148834, 1.258061, 33.383354], [4.148834, 1.258061, 41.549325], [4.148834, 1.258061, 0.297634], [1.631166, 4.521939, 24.622115], [1.631166, 4.521939, 32.788086], [1.631166, 4.521939, 40.954057], [4.521166, 4.148061, 25.217383], [4.521166, 4.148061, 33.383354], [4.521166, 4.148061, 41.549325], [4.521166, 4.148061, 0.297634], [0.401186, 0.085236, 26.961242], [0.401186, 0.085236, 35.127213], [0.401186, 0.085236, 43.293184], [2.488814, 2.975236, 26.961242], [2.488814, 2.975236, 35.127213], [2.488814, 2.975236, 43.293184], [1.258834, 1.631939, 29.300368], [1.258834, 1.631939, 37.466339], [1.258834, 1.631939, 45.63231], [4.148834, 1.258061, 28.705101], [4.148834, 1.258061, 36.871072], [4.148834, 1.258061, 45.037043], [1.631166, 4.521939, 29.300368], [1.631166, 4.521939, 37.466339], [1.631166, 4.521939, 45.63231], [4.521166, 4.148061, 28.705101], [4.521166, 4.148061, 36.871072], [4.521166, 4.148061, 45.037043], [5.378814, 5.694764, 22.878256], [5.378814, 5.694764, 31.044227], [5.378814, 5.694764, 39.210198], [5.378814, 5.694764, 47.376169], [3.291186, 2.804764, 31.044227], [3.291186, 2.804764, 39.210198], [3.291186, 2.804764, 47.376169], [0.0, 0.0, 24.919749], [0.0, 0.0, 33.08572], [0.0, 0.0, 41.251691], [2.89, 2.89, 24.919749], [2.89, 2.89, 33.08572], [2.89, 2.89, 41.251691], [2.89, 2.89, 0.0], [0.0, 0.0, 29.002734], [0.0, 0.0, 37.168705], [0.0, 0.0, 45.334676], [2.89, 2.89, 29.002734], [2.89, 2.89, 37.168705], [2.89, 2.89, 45.334676], [2.920669, 5.63306, 26.961242], [2.920669, 5.63306, 35.127213], [2.920669, 5.63306, 43.293184], [5.749331, 2.74306, 26.961242], [5.749331, 2.74306, 35.127213], [5.749331, 2.74306, 43.293184], [2.859331, 0.14694, 22.878256], [2.859331, 0.14694, 31.044227], [2.859331, 0.14694, 39.210198], [2.859331, 0.14694, 47.376169], [0.030669, 3.03694, 31.044227], [0.030669, 3.03694, 39.210198], [0.030669, 3.03694, 47.376169]]}, "structure_after_relaxing_A": {"symbols": ["O", "O", "O", "O", "O", "O", "O", "O", "O", "O", "O", "O", "O", "O", "O", "O", "O", "O", "O", "O", "O", "O", "O", "O", "O", "O", "O", "O", "O", "O", "O", "O", "O", "Sn", "Sn", "Sn", "Sn", "Sn", "Sn", "Sn", "Sn", "Sn", "Sn", "Sn", "Ba", "Ba", "Ba", "Ba", "Ba", "Ba", "Ba", "Ba", "Ba", "Ba", "Ba", "O", "O", "O", "O", "O", "O", "O", "O", "O", "O", "O", "O", "O", "O", "O", "O", "O", "O", "O", "O", "O", "O", "O", "O", "O", "O", "O", "O", "O", "O", "O", "O", "O", "O", "O", "O", "O", "O", "O", "Hf", "Hf", "Hf", "Hf", "Hf", "Hf", "Hf", "Hf", "Hf", "Hf", "Hf", "Hf", "Hf", "Sr", "Sr", "Sr", "Sr", "Sr", "Sr", "Sr", "Sr", "Sr", "Sr", "Sr", "Sr", "Sr"], "cell": [[5.78, 0.0, 0.0], [0.0, 5.78, 0.0], [0.0, 0.0, 49.417662]], "positions": [[1.373424, 1.51161, 49.220374], [1.445065, 1.444938, 8.318442], [1.417387, 1.47304, 16.618188], [4.335065, 1.445062, 8.320291], [4.312478, 1.425519, 16.663337], [1.49684, 4.412985, 49.220808], [1.444935, 4.334938, 8.318442], [1.468471, 4.36121, 16.606066], [4.334935, 4.335062, 8.320291], [4.358165, 4.312119, 16.656888], [0.125407, 5.786086, 2.083419], [0.001171, 5.779981, 10.399208], [0.061045, 5.764863, 18.71396], [2.780685, 2.894749, 2.095252], [2.888829, 2.889981, 10.399208], [2.820476, 2.900627, 18.714063], [1.459804, 1.431265, 4.218076], [1.445065, 1.444938, 12.479974], [1.539462, 1.346885, 20.890875], [4.349286, 1.458077, 4.112364], [4.335065, 1.445062, 12.478125], [4.409718, 1.52075, 20.686235], [1.430186, 4.32336, 4.218433], [1.444935, 4.334938, 12.479974], [1.393854, 4.285914, 20.89281], [4.325224, 4.349973, 4.112075], [4.334935, 4.335062, 12.478125], [4.237547, 4.429549, 20.753752], [5.747975, 0.001333, 6.243245], [5.778829, 1.9e-05, 14.558891], [2.922747, 2.89131, 6.241769], [2.891171, 2.890019, 14.558891], [3.029592, 2.8146, 22.841111], [-0.013323, 0.017088, -0.013108], [0.0, 0.0, 8.319366], [0.00392, 0.000915, 16.636202], [2.89, 2.89, 8.319366], [2.883793, 2.892715, 16.635816], [0.00989, 0.002194, 4.163398], [0.0, 0.0, 12.479049], [-0.010136, 0.003643, 20.793303], [2.88177, 2.892298, 4.164414], [2.89, 2.89, 12.479049], [2.897964, 2.889611, 20.791713], [2.900569, 5.783632, 2.104536], [2.890042, 5.779956, 10.399208], [2.890506, 5.786086, 18.715326], [5.771388, 2.890833, 2.102256], [5.779958, 2.889956, 10.399208], [5.776645, 2.897622, 18.701856], [2.891285, 0.000464, 6.244665], [2.889958, 4.4e-05, 14.558891], [-0.000594, 2.890508, 6.244401], [4.2e-05, 2.890044, 14.558891], [0.007567, 2.901474, 22.824369], [1.244022, 1.648324, 24.82014], [1.258834, 1.631939, 32.788086], [1.257607, 1.633905, 40.956506], [4.147823, 1.238831, 25.117164], [4.148834, 1.258061, 33.383354], [4.14533, 1.256831, 41.54639], [4.271954, 1.385093, 0.131101], [1.707601, 4.578723, 24.680497], [1.631166, 4.521939, 32.788086], [1.631505, 4.524584, 40.956065], [4.5539, 4.119468, 25.137063], [4.521166, 4.148061, 33.383354], [4.523969, 4.146682, 41.546248], [4.402619, 4.284464, 0.125818], [0.349701, 0.025293, 26.965302], [0.401186, 0.085236, 35.127213], [0.3857, 0.088952, 43.293029], [2.544938, 3.001026, 26.962646], [2.488814, 2.975236, 35.127213], [2.500884, 2.979853, 43.287836], [1.250601, 1.637785, 29.266159], [1.258834, 1.631939, 37.466339], [1.215475, 1.679709, 45.593867], [4.137224, 1.241452, 28.705146], [4.148834, 1.258061, 36.871072], [4.117644, 1.233214, 45.076303], [1.640502, 4.525479, 29.300701], [1.631166, 4.521939, 37.466339], [1.674385, 4.568897, 45.593085], [4.542832, 4.12347, 28.744476], [4.521166, 4.148061, 36.871072], [4.550189, 4.121863, 45.079498], [5.57305, 5.793764, 22.843456], [5.38166, 5.702243, 31.047848], [5.378814, 5.694764, 39.210198], [5.460481, 5.730253, 47.371689], [3.28715, 2.792752, 31.046989], [3.291186, 2.804764, 39.210198], [3.199528, 2.835119, 47.371812], [0.031205, -0.023156, 24.924822], [0.0, 0.0, 33.08572], [-0.002758, 0.001343, 41.249397], [2.880692, 2.876557, 24.925955], [2.89, 2.89, 33.08572], [2.891912, 2.891479, 41.247711], [2.905791, 2.908399, -0.013435], [-0.006137, -0.006104, 29.008594], [0.0, 0.0, 37.168705], [0.010612, 0.000869, 45.333643], [2.89958, 2.892593, 29.007963], [2.89, 2.89, 37.168705], [2.875874, 2.890203, 45.325664], [2.907804, 5.647328, 26.927456], [2.920669, 5.63306, 35.127213], [2.914909, 5.634235, 43.297751], [5.769987, 2.744077, 26.964195], [5.749331, 2.74306, 35.127213], [5.75209, 2.74402, 43.298175], [2.912617, 0.031845, 22.782253], [2.860328, 0.147276, 31.043086], [2.859331, 0.14694, 39.210198], [2.885594, 0.10626, 47.404754], [0.031494, 3.034331, 31.038974], [0.030669, 3.03694, 39.210198], [-0.006882, 2.995364, 47.404413]]}}, "run_times": ["r²SCAN relaxation of a strained layer in the DFT code, 4 runs (20 atoms): 43 to 96 s each on 16 vCPUs (AMD EPYC, Intel Xeon).", "r²SCAN bands and permittivity of a strained layer in the DFT code, 2 runs (20 atoms): 124 to 161 s each on 16 vCPUs (Intel Xeon).", "r²SCAN, HSE06, dielectric-dependent hybrid and spin–orbit levels of a strained layer in the DFT code, 2 runs (20 atoms): 144 to 177 s each on 16 vCPUs (AMD EPYC).", "r²SCAN relaxation of the superlattice (120 atoms): 481 s on 16 vCPUs (Intel Xeon)."]}